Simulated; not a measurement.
{"formula": "DyPt2Si2", "space_group": "P4/nmm", "property": "orbital make-up of the electronic states", "method": {"name": "r²SCAN, with Löwdin's projections of the states", "program": "our DFT code", "known_error": "In our tests on 61 crystals, our DFT code and VASP agreed within 0.05 eV on a centre and 1 point on a share nine times in ten, but another choice of orbitals often changes a share by 10 to 60% of itself, and typically moves a centre by 0.1 eV, or by 0.3 for an early metal's d and 0.7 for a metal's p."}, "notes": ["Our DFT code projects the states on free atoms' orbitals, made orthogonal by Löwdin's method, and our own script averages over energy, so counts and shares are approximate.", "A shell's centre is the mean energy of the middle 80% of its filled states, over all its element's atoms, and its marks are the means around their 10% and 90% points. Its count includes its share of the bonds, so a formally empty shell has one too.", "Energies are from the Fermi level, and states are counted down to −12 eV, or −17 for Dy 5d and Si 3p. A shell may have gaps between its marks, so its centre is a mean and needn't be a level. Weight in a distant band can pull a mark far out, and the centre too.", "Densities of states are of both spins, and are converged to about 5%, except beside narrow peaks and in dips. Those at the Fermi level are averaged over about 0.1 eV, so beside a steep edge they take in its tail.", "The rest of the states lies in shells that aren't named, such as most elements' outer s, or in no orbital, as between the atoms. Most metals' empty p shells aren't projected on, so their neighbours' counts and shares take in part of that weight.", "The d shell of Dy is wide enough to take in part of the neighbours' states, so its weight in the filled states and at the Fermi level can be too high.", "These states are calculated without spin–orbit coupling, which would split Pt 5d.", "The remaining notes are on the crystal's structure and ground state.", "Dy is calculated as trivalent, with its 4f electrons held in the core, so their moment and levels are left out. Its PAW file is pslibrary's, regenerated with an added f projector that was set by agreement with VASP.", "The ground state's values with spin–orbit coupling are our DFT code's without it, plus the changes that VASP finds in r²SCAN, since our DFT code can't add it with our PAW files that hold 4f electrons in the core."], "values": {"filled_shells": {"Dy 5d": {"electrons_per_atom": 2.2, "centre_eV": -3.02, "lower_mark_eV": -8.4, "upper_mark_eV": -0.4}, "Pt 5d": {"electrons_per_atom": 8.9, "centre_eV": -4.65, "lower_mark_eV": -6.8, "upper_mark_eV": -2.3}, "Si 3p": {"electrons_per_atom": 2.9, "centre_eV": -4.42, "lower_mark_eV": -7.7, "upper_mark_eV": -0.9}}, "states_at_the_fermi_level_per_eV_per_atom": 0.44, "mean_states_per_eV_per_atom_in_ranges_from_the_fermi_level": {"−1.5 to 0 eV": 0.44, "−0.3 to 0 eV": 0.47, "0 to 0.3 eV": 0.41, "0 to 1.5 eV": 0.31}, "shares_at_the_fermi_level_percent": {"Pt 5d": 30, "Dy 5d": 29, "Si 3p": 29, "the rest": 12}, "states_at_the_fermi_level_per_eV_per_atom_of_its_element": {"Dy 5d": 0.63, "Pt 5d": 0.33, "Si 3p": 0.32}}, "structure": {"origin_choice": 2, "cell": {"a": 4.164, "c": 9.848}, "sites": [["Dy", "2c", 0.25, 0.25, 0.253], ["Pt", "2a", 0.75, 0.25, 0], ["Pt", "2c", 0.25, 0.25, 0.6245], ["Si", "2b", 0.75, 0.25, 0.5], ["Si", "2c", 0.25, 0.25, 0.866]], "relaxed_in": "r²SCAN", "starting_structure": "a calculated one from the Materials Project"}, "ground_state": {"method": "r²SCAN", "program": "our DFT code", "energy_above_hull_meV_per_atom": 0, "magnetic_order_without_4f_moments": "none"}, "notes_on_the_results": {"notes": ["Within 1.5 eV of the Fermi level the density of states, per eV and atom and averaged over about 0.1 eV, is highest (0.54) at −0.30 eV. Within 1.5 eV of the Fermi level it is lowest (0.23) at +1.45 eV."]}, "run_times": {"this_property": ["Our DFT code, r²SCAN single point with density of states (10 atoms, 324 k-points, 1,792-point k-mesh for the density of states): 13 s on 16 vCPUs (AMD EPYC)."]}}